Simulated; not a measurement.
{"formula": "LaFe2In", "space_group": "Pmma", "property": "magnetic ground state among collinear orders", "method": {"name": "r²SCAN", "program": "dft", "known_error": "On metals of V to Ni other than oxides and halides in our tests, it told rightly whether a magnet has a net moment or is an antiferromagnet in 82 of 96, made strong magnets' net moments 14% too large on average, and gave moments to 13 of 22 that have no magnetic order. Its competing phases and elements may have used any of our builds. Put on one zero, their energies agreed within 0.13 meV per atom in nine of ten, but about one magnetic run in fifty ended in another state."}, "notes": ["The moments are spins alone, and a site's is that within a sphere whose radius is about 0.4 of its atom's shortest bond.", "A label such as Fe1 counts that element's sites, in the structure's order.", "Moments that are too large can reverse the polarisation's sign, as they do in iron.", "r²SCAN puts the magnetic metals Cr, Fe and Co too low in energy beside many of their compounds, so one that has been made can seem unstable, most of all where that element is among its competing phases.", "In our tests r²SCAN made most magnetic metals' net moments too large, a few by over half. A weak moment can be several times too large, and even a large one may not be real."], "caution": "Some of these results are doubtful; see the notes after them.", "structure": {"cell": {"a": 5.319, "b": 4.079, "c": 7.645}, "sites": [["La", "2e", 0.25, 0, 0.3088], ["Fe", "2b", 0, 0.5, 0], ["Fe", "2e", 0.25, 0, 0.9283], ["In", "2f", 0.25, 0.5, 0.6804]], "relaxed_in": "r²SCAN", "starting_structure": "a calculated one from the Alexandria database"}, "values": {"magnetic_order": "ferromagnetic", "kind_of_order_is_decided_in_this_method": false, "net_moment_μB_per_formula_unit": 4.35, "magnetisation_T": 0.61, "site_moments_μB": {"La": -0.2, "Fe1": 2.67, "Fe2": 2.68, "In": -0.07}, "spin_polarisation_at_fermi_level_percent": -26, "list_of_orders": [{"order": "parallel spins", "energy_meV_per_magnetic_atom": 0}, {"order": "spins opposed in none of the Fe1–Fe2 pairs at 2.50 Å, none of the Fe1–Fe1 pairs at 2.66 Å and all of the Fe2–Fe2 pairs at 7.07 Å", "energy_meV_per_magnetic_atom": 1.9}, {"order": "spins opposed in 1/4 of the Fe1–Fe2 pairs at 2.50 Å, half of the Fe1–Fe1 pairs at 2.66 Å and half of the Fe2–Fe2 pairs at 7.07 Å", "energy_meV_per_magnetic_atom": 140}, {"order": "spins opposed in all of the Fe1–Fe2 pairs at 2.50 Å, none of the Fe1–Fe1 pairs at 2.66 Å and all of the Fe2–Fe2 pairs at 7.07 Å", "energy_meV_per_magnetic_atom": 393}]}, "ground_state": {"method": "r²SCAN", "program": "dft", "energy_above_hull_meV_per_atom": 159}, "notes_on_the_results": {"notes": ["By their coarse meshes of k-points, the list's energies can be several meV off.", "The polarisation is averaged over about 0.1 eV, and is negative since it favours the minority spin.", "The magnetic order is undecided, since the lowest states are too close to rank with confidence. One of them has opposed spins and no net moment, and the values are for another.", "This is the lowest state found from 19 collinear starts. The list's distances and energies, per Fe, are from rougher runs with fewer k-points, on the structure relaxed from parallel spins. With the two compared states relaxed and with the full k-points, the best other state lies within 0.1 meV per Fe of it. The list leaves out further states, from +150 up."]}}